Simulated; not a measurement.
{"formula": "HfMn2", "space_group": "P6_3/mmc", "property": "phonon-limited electrical resistivity", "method": {"name": "An attempt at harmonic phonons and their coupling to each spin's electrons by linear response in PBEsol, without spin–orbit coupling", "program": "dft", "known_error": "It leaves out magnons and disorder of the spins, and in our tests it gave 0.24 to 0.79 times the measured resistivities of seven magnets that are ordered at 300 K, and Fe's current a polarisation of 21%, against 77% measured in a film (arXiv:2412.20531)."}, "notes": ["It's in PBEsol since we don't run r²SCAN's linear response on magnets.", "The remaining notes are on the crystal's structure and ground state.", "A non-collinear magnetic order, of which none was calculated, may be lower.", "r²SCAN can give a metal moments that are too large, or that the real one lacks, and can choose the wrong order.", "r²SCAN's large moments on Mn made several metals' volumes over 5% too large in our tests."], "caution": "The crystal's structure or ground state is in some doubt; see the notes after the results.", "structure": {"cell": {"a": 5.154, "c": 8.262}, "sites": [["Hf", "4f", "1/3", "2/3", 0.0681], ["Mn", "2a", 0, 0, 0], ["Mn", "6h", 0.8289, 0.6578, 0.25]], "relaxed_in": "r²SCAN", "starting_structure": "a measured one from the Crystallography Open Database"}, "values": {"resistivity_300K_microohm_cm": null}, "ground_state": {"method": "r²SCAN", "program": "dft", "energy_above_hull_meV_per_atom": 0, "magnetic_order": "antiferromagnetic"}, "notes_on_the_results": {"notes": ["No value is given. PBEsol loses its moments, so the response would be of another state than the ground state's. Either state may be the real one.", "The remaining notes are on the crystal's structure and ground state.", "Its volume ends 7% larger than in the measured structure from which it began, which is beyond the usual error.", "In its magnetic order, a distortion strains the crystal by up to 1.3% and shifts atoms by up to 0.06 Å, which is averaged out in the structure that is given."]}, "run_times": {"this_property": ["PBEsol single point (24 atoms, 24 k-points, spin-polarised): 20 s on 4 vCPUs (AMD EPYC).", "PBEsol single point, 2 runs (24 atoms, 270 k-points): 30 s and 49 s (spin-polarised) on 16 vCPUs (AMD EPYC).", "PBEsol relaxation, 2 runs (24 atoms): 19 s (128 k-points, 4 steps) and 43 s (108 k-points, spin-polarised, 8 steps) on 16 vCPUs (AMD EPYC).", "Together these used 39 vCPU-minutes."]}}